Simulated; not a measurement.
{"formula": "Fr3CoBr5", "space_group": "I4/mcm", "property": "refractive index and optical absorption", "method": {"name": "r²SCAN+U+rVV10 by independent particles, moved to HSE06's gap, without excitons, local fields, phonons or spin–orbit coupling", "program": "dft", "known_error": "We have no test on magnets, and in our tests on 54 other crystals with direct gaps over 1.2 eV, it missed the refractive index measured below the gap by 3% on average."}, "notes": ["In a magnet one shift for all transitions is crude, and those within an ion's own shell, which colour many such crystals, are missing.", "Spin–orbit coupling, which is left out, narrows the band gap by an estimated 0.17 eV, and may move the onsets by as much.", "The onsets share the error of HSE06's gap. In our tests on 44 magnetic insulators of 3d metals, HSE06 missed the measured gap, mostly an edge of absorption, by 0.7 eV on average, and was usually too wide.", "Coordinates of k are in the reciprocal axes of the conventional cell.", "The remaining notes are on the crystal's structure and ground state.", "Nearly all the compounds of Fr from which the hull is built are copies of like elements' compounds, so a missing competing phase is likelier than usual.", "In our tests on five chlorides and bromides, the gap in r²SCAN with a U was up to 1.5 eV too narrow.", "With spin–orbit coupling a gap in r²SCAN+U+rVV10 is usually too narrow, so it needn't be nearer the real one than the gap without.", "r²SCAN+U+rVV10 can choose the wrong magnetic order, or give one to a crystal that really has none."], "caution": "The crystal's structure or ground state is in some doubt; see the notes after the results.", "structure": {"cell": {"a": 9.655, "c": 15.264}, "sites": [["Fr", "4a", 0, 0, 0.25], ["Fr", "8h", 0.1586, 0.6586, 0], ["Co", "4b", 0, 0.5, 0.25], ["Br", "4c", 0, 0, 0], ["Br", "16l", 0.1438, 0.6438, 0.3417]], "relaxed_in": "r²SCAN+U+rVV10 (U = 2.3 eV on Co)", "starting_structure": "a guess, made by putting other elements into another crystal's structure, with its cell estimated from like compounds, by learned potentials and a fit to DFT's volumes"}, "values": {"refractive_index_at_long_wavelengths": 1.74, "electronic_permittivity": 3.02, "refractive_index_at_589_nm": 1.77, "birefringence_at_long_wavelengths": 0.001, "birefringence_at_589_nm": 0.001, "abbe_number": 35, "onset_of_direct_absorption_at_1_per_μm_eV": 4.14, "onset_above_band_gap_eV": 0.08, "onset_of_direct_absorption_at_10_per_μm_eV": 5.11, "direct_absorption_at_589_nm_per_μm": 0, "efficiency_of_an_ideal_solar_cell_0.5_μm_thick_by_direct_absorption_percent": 0.0}, "ground_state": {"method": "r²SCAN+U+rVV10", "program": "dft", "energy_above_hull_meV_per_atom": 2, "magnetic_order": "ferromagnetic", "kind_of_order_is_decided_in_this_method": false}, "notes_on_the_results": {"notes": ["Every transition is moved up by 0.97 eV, which makes the least direct gap 4.11 eV, as in HSE06. The band gap in HSE06 is 4.06 eV, and without a phonon or the flip of a spin nothing is absorbed between the two.", "The transition across r²SCAN+U+rVV10's least direct gap, at the zone-boundary point k = (0, 0, 1), is weak: its Kane energy 2|p|²/m is 0.05 eV, as a mean over polarisations (0.08 across c and 0.00 along c). That is summed over the 3 transitions within about 0.03 eV of the lowest. The first transition at that point whose mean Kane energy is 1 eV or more lies 2.10 eV higher.", "The polarisations' onsets lie close together: their spread, from where one reaches 1 per μm to where all do, is 0.04 eV.", "Up to 11 eV, the mean ε₂, smoothed by 0.1 eV, has peaks of 0.66 at 5.1 eV, 1.1 at 6.2 eV, 3.0 at 7.4 eV and 4.1 at 8.3 eV.", "The remaining notes are on the crystal's structure and ground state.", "The magnetic order is undecided, since the lowest states are too close to rank with confidence.", "The gap depends on the order: in r²SCAN+U+rVV10 and on the same k-points, another state, with opposed spins and no net moment, has a gap that is 0.08 eV wider."]}, "run_times": {"this_property": ["HSE06 single point with band energies (18 atoms, 2×2×2 k-mesh, bands at 2 k-points, spin-polarised): 32 s on 32 vCPUs (Intel Xeon).", "r²SCAN+U+rVV10 single point with independent-particle optics, 2 runs (18 atoms, 75 k-points, spin-polarised): 84 s (1 k-point for the optics, 57 empty bands) and 22 min (129 empty bands, k·p interpolation between the k-points) on 16 vCPUs (Intel Xeon).", "Together these used 6.6 vCPU-hours."]}}